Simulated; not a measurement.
{"formula": "Ba3GeTe4", "space_group": "Pmn2_1", "property": "Bader charges", "method": {"name": "r²SCAN+rVV10, with Bader's analysis of the density", "program": "our DFT code", "known_error": "In our tests on over 100 crystals, our DFT code's and VASP's mean charges of an element differed by 0.01 e in the median, and by about 0.3 e at most, in perchlorates, where our DFT code's match a calculation with all the electrons."}, "notes": ["Sites are numbered by element in the order of the structure's list, and are given only where an element's atoms differ by 0.05 e or more.", "A Bader charge is not an oxidation state: in a salt it's usually smaller, and in an alloy it also counts how the atoms share the space.", "Our own script averages the atoms' charges, and gives any maximum of the density on a bond between two like atoms of a non-metal or metalloid to those atoms.", "The values leave out spin–orbit coupling.", "The remaining notes are on the crystal's structure and ground state.", "The gap in r²SCAN+rVV10 is typically 20 to 30% too narrow, by our tests.", "With spin–orbit coupling a gap in r²SCAN+rVV10 is usually too narrow, so it needn't be nearer the real one than the gap without."], "values": {"mean_charges_e": {"Ba": 1.41, "Ge": 0.48, "Te": -1.18}, "charges_of_unlike_sites_e": {"Te1": -1.07, "Te2": -1.07, "Te3": -1.28}, "mean_basin_volumes_Å3": {"Ba": 29.7, "Ge": 27.6, "Te": 52.7}}, "structure": {"cell": {"a": 13.615, "b": 6.938, "c": 6.938}, "sites": [["Ba", "2a", 0, 0.2459, 0], ["Ba", "4b", 0.25, 0.2478, 0.4992], ["Ge", "2a", 0, 0.7897, 0.4559], ["Te", "2a", 0, 0.1851, 0.4959], ["Te", "2a", 0, 0.7506, 0.0604], ["Te", "4b", 0.2376, 0.7482, 0.4983]], "relaxed_in": "r²SCAN+rVV10", "starting_structure": "a calculated one from the Alexandria database"}, "ground_state": {"method": "r²SCAN+rVV10", "program": "our DFT code", "energy_above_hull_meV_per_atom": 91, "magnetic_order": "none"}, "run_times": {"this_property": ["Our DFT code, r²SCAN+rVV10 single point with Bader charges (16 atoms, 64 k-points): 18 s on 16 vCPUs (AMD EPYC)."]}}